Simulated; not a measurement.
{"formula": "RhTi2S4", "space_group": "C2/m", "property": "orbital make-up of the electronic states", "method": {"name": "r²SCAN, with Löwdin's projections of the states", "program": "our DFT code", "known_error": "In our tests on 61 crystals, our DFT code and VASP agreed within 0.05 eV on a centre and 1 point on a share nine times in ten, but another choice of orbitals often changes a share by 10 to 60% of itself, and typically moves a centre by 0.1 eV, or by 0.3 for an early metal's d and 0.7 for a metal's p."}, "notes": ["Our DFT code projects the states on free atoms' orbitals, made orthogonal by Löwdin's method, and our own script averages over energy, so counts and shares are approximate.", "A shell's centre is the mean energy of the middle 80% of its filled states, over all its element's atoms, and its marks are the means around their 10% and 90% points. Its count includes its share of the bonds, so a formally empty shell has one too.", "Energies are from the Fermi level, and states are counted down to −12 eV, or −17 for Ti 3d and S 3p. A shell may have gaps between its marks, so its centre is a mean and needn't be a level. Weight in a distant band can pull a mark far out, and the centre too.", "Densities of states are of both spins, and are converged to about 5%, except beside narrow peaks and in dips. Those at the Fermi level are averaged over about 0.1 eV, so beside a steep edge they take in its tail.", "The rest of the states lies in shells that aren't named, such as most elements' outer s, or in no orbital, as between the atoms. Most metals' empty p shells aren't projected on, so their neighbours' counts and shares take in part of that weight."], "structure": {"cell": {"a": 12.796, "b": 3.426, "c": 5.895, "beta": 116.49}, "sites": [["Rh", "2a", 0, 0, 0], ["Ti", "4i", 0.2575, 0, 0.2672], ["S", "4i", 0.1203, 0, 0.4526], ["S", "4i", 0.3726, 0, 0.0339]], "relaxed_in": "r²SCAN", "starting_structure": "a calculated one from the Alexandria database"}, "values": {"filled_shells": {"Rh 4d": {"electrons_per_atom": 8.0, "centre_eV": -2.92, "lower_mark_eV": -5.8, "upper_mark_eV": -0.9}, "Ti 3d": {"electrons_per_atom": 2.8, "centre_eV": -3.09, "lower_mark_eV": null, "upper_mark_eV": -0.3}, "S 3p": {"electrons_per_atom": 4.5, "centre_eV": -4.48, "lower_mark_eV": -6.4, "upper_mark_eV": -2.1}}, "states_at_the_fermi_level_per_eV_per_atom": 0.53, "mean_states_per_eV_per_atom_in_ranges_from_the_fermi_level": {"−1.5 to 0 eV": 0.46, "−0.3 to 0 eV": 0.63, "0 to 0.3 eV": 0.38, "0 to 1.5 eV": 0.69}, "shares_at_the_fermi_level_percent": {"Ti 3d": 50, "Rh 4d": 25, "S 3p": 18, "the rest": 6}, "states_at_the_fermi_level_per_eV_per_atom_of_its_element": {"Rh 4d": 0.93, "Ti 3d": 0.94, "S 3p": 0.17}}, "ground_state": {"method": "r²SCAN", "program": "our DFT code", "energy_above_hull_meV_per_atom": 13, "magnetic_order": "none"}, "notes_on_the_results": {"notes": ["Part of Ti 3d lies far down, among the s bands, which pull its lower mark down to −8.2 eV, so that isn't given as a value.", "Within 1.5 eV of the Fermi level the density of states, per eV and atom and averaged over about 0.1 eV, is highest (1.31) at the upper end of that range. Within 1.5 eV of the Fermi level it is lowest (0.086) at −0.95 eV."]}, "run_times": {"this_property": ["Our DFT code, r²SCAN single point with density of states (7 atoms, 847 k-points, 5,200-point k-mesh for the density of states): 34 s on 16 vCPUs (AMD EPYC)."]}}